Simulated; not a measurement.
{"material": "amorphous SiO₂/largely crystalline HfO₂ with an oxide layer of 75% B and 25% La", "family": "dipole layers between amorphous silica and largely crystalline hafnia", "design": {"dopant": "B", "codopant": "La", "share": 25}, "added_cations_1e14_per_cm2": {"B": 5.44, "La": 1.81}, "method": "Learned potentials made this structure. NEP89 quenched the two films, and PET-MAD relaxed them, and then, with every mass set to 25 u, melted the middle of the stack at 5000 K, held it at 3200 K for 4.5 ps, cooled it to 1400 K in 9 ps and then to 100 K, and relaxed it. r²SCAN at 500 eV (PAW, Γ point, dipole correction) then relaxed it for up to 12 steps, towards 0.12 eV/Å. Atoms tagged 0 stayed where the potentials put them, and those tagged 2 moved as one body. The undoped stacks' and crystalline oxides' values were calculated beforehand in the DFT code, with the same PAW files. A threshold shift is the vacuum step of a blank, which is the same stack with a layer of HfO₂, less this stack's.", "check_against_measurements": "This method missed its check: for six elements, differences between mean shifts were 0.32 V off, where 0.25 was allowed and predicting no change gives 0.44. That supports a large change's direction, and not its size. The other quantities are unchecked.", "limits": "There is no silicon channel, gate metal or fixed charge, and the layer was put at the interface by hand. The potentials have no explicit long-range electrostatics. PET-MAD's energies favour large dipoles more than r²SCAN's do, so it probably exaggerates differences between layers. The slab's free faces can set its gap. The melt's height is fixed by an assumed volume for each oxide, which the added thickness mostly repeats.", "note": "This is one small glass. Its step scatters from glass to glass by 0.6 to 1.2 V, depending on the layer, so only the mean of many is a prediction. A state's shares are as the DFT code divides it among the atoms, and another division would give other shares.", "zero_of_the_shifts": "The blank only adds HfO₂ to HfO₂, which should shift nothing, yet its vacuum step lies 0.26 ± 0.05 V from that of the stack with no layer, for an unknown cause. So the zero of these shifts is unsure by about that much, and those from the blank were mostly more negative than the measured ones.", "threshold_shift_of_all_cells_V": {"mean": -0.348, "standard_error": 0.078, "cells": 126, "mean_from_the_stack_with_no_layer": -0.085}, "r2SCAN": {"vacuum_step_hafnia_less_silica_eV": -0.464, "slab_gap_eV": 4.469, "highest_filled_state_shares": {"O": 0.92, "Si": 0.0, "Hf": 0.02, "B": 0.02, "La": 0.04}, "lowest_empty_state_shares": {"O": 0.41, "Si": 0.0, "Hf": 0.58, "B": 0.0, "La": 0.01}, "threshold_shift_V": -1.46, "largest_force_left_eV_per_angstrom": 0.095, "dopants": {"B": {"effective_coordination_number": 2.91, "oxygen_bond_angstrom": 1.37, "share_of_its_oxygens_on_Si": 0.14, "share_of_its_oxygens_on_Hf": 0.43}, "La": {"effective_coordination_number": 4.36, "oxygen_bond_angstrom": 2.364, "share_of_its_oxygens_on_Si": 0.11, "share_of_its_oxygens_on_Hf": 0.56}}, "Si_O_Si_bridges": 47, "oxygens_on_one_Si": 2, "O_O_bonds": 0}, "structure_from_the_learned_potentials": {"cell_angstrom": [10.5, 10.5, 29.0], "elements": "O O O O O Si O Si O O O O Si O Si O Si O Si O O O O Si O Si Si Si O Si O O O Si O Si Si O Si Si O O Si O O Si O Si O O O O O O O Si Si O O O O Si O O O O O O Si O O Si O O O O Hf O Hf Hf Hf Hf O O O O O O O Hf O O O O O O Hf O Hf Hf O O O O O O Hf O O O O Hf O Hf O O O Hf O Hf O O O O Hf O O O O O Hf Hf Hf O O Hf Hf O O Hf O Hf Hf Hf O B B B O B B O O O O O O La O La O B O O", "tags": "11101000101010011001111111101001000111111101001000110011101000000100001011211122222121222121112122121111212211212121222222112212221211111211211211111111111111111111", "positions_angstrom": [[3.963, 2.009, 10.211], [2.348, 7.802, 10.033], [6.163, 5.364, 11.488], [7.817, 4.798, 8.083], [0.204, 4.113, 12.158], [1.522, 1.25, 6.332], [5.402, 3.393, 7.826], [4.64, 0.647, 6.463], [6.638, 10.326, 12.948], [2.52, 8.545, 5.512], [4.126, 4.778, 9.86], [1.077, 5.396, 6.813], [4.388, 0.597, 9.516], [9.558, 6.74, 8.044], [8.636, 4.002, 6.927], [9.632, 0.826, 9.423], [3.631, 7.681, 12.949], [3.071, 0.876, 6.218], [10.462, 2.067, 8.686], [4.457, 8.949, 12.402], [2.087, 8.116, 12.705], [7.685, 6.765, 9.927], [4.4, 1.14, 12.672], [10.003, 5.408, 11.503], [10.219, 1.382, 11.878], [1.315, 8.059, 11.274], [5.198, 10.332, 12.157], [1.106, 8.886, 6.229], [8.628, 5.814, 12.274], [4.436, 5.568, 5.831], [0.708, 10.421, 5.769], [0.672, 2.844, 9.92], [4.964, 9.688, 5.83], [10.241, 6.297, 6.625], [1.336, 2.779, 5.726], [7.747, 9.172, 12.588], [4.586, 5.083, 11.385], [8.619, 9.798, 11.407], [3.682, 2.311, 11.799], [9.91, 0.12, 10.882], [3.837, 6.335, 12.057], [9.567, 4.976, 10.004], [2.011, 4.146, 6.359], [0.573, 9.476, 10.947], [1.316, 8.785, 7.856], [4.153, 4.334, 8.311], [2.114, 2.313, 12.092], [5.995, 3.208, 6.302], [0.04, 7.7, 5.847], [4.352, 5.691, 7.452], [0.348, 6.775, 11.404], [8.532, 8.898, 13.985], [7.597, 3.036, 6.196], [9.241, 5.176, 5.957], [3.051, 10.198, 9.426], [0.654, 2.679, 11.534], [7.35, 6.424, 11.482], [9.753, 3.099, 7.668], [6.968, 7.829, 12.175], [5.626, 4.54, 5.437], [3.855, 8.33, 7.751], [4.02, 8.399, 6.121], [4.667, 7.1, 5.385], [5.421, 1.825, 5.698], [1.115, 1.322, 7.877], [5.464, 10.452, 10.556], [2.792, 3.655, 7.712], [5.012, 0.698, 8.047], [2.661, 8.774, 8.773], [3.067, 4.83, 5.317], [4.334, 3.722, 12.227], [8.626, 5.834, 9.013], [5.604, 9.093, 15.332], [5.65, 3.092, 19.869], [2.187, 2.052, 23.682], [5.767, 6.82, 16.067], [3.914, 9.426, 19.546], [5.726, 0.334, 19.997], [7.437, 8.45, 23.255], [2.185, 5.863, 22.16], [0.437, 8.451, 23.257], [0.437, 3.199, 23.257], [7.437, 6.976, 21.867], [9.121, 0.335, 20.001], [0.436, 9.701, 21.672], [2.249, 5.573, 19.97], [0.437, 1.728, 21.867], [5.688, 7.304, 23.681], [0.437, 4.451, 21.674], [5.746, 6.91, 18.346], [9.185, 9.744, 23.628], [4.049, 8.012, 18.018], [6.629, 4.95, 14.899], [9.211, 8.307, 19.852], [9.186, 2.052, 23.681], [9.258, 3.103, 19.81], [3.937, 8.449, 23.258], [7.436, 1.727, 21.867], [5.679, 1.652, 18.352], [5.686, 5.863, 22.159], [0.464, 3.063, 15.215], [2.062, 3.074, 19.481], [3.988, 5.474, 17.897], [5.64, 5.615, 19.974], [2.186, 7.303, 23.683], [7.425, 8.085, 18.008], [5.686, 0.614, 22.156], [9.186, 7.302, 23.682], [2.211, 0.278, 20.027], [5.706, 8.319, 19.849], [3.934, 4.449, 21.676], [0.402, 9.55, 19.529], [7.436, 9.7, 21.671], [2.371, 6.796, 18.161], [3.935, 9.699, 21.674], [0.459, 0.533, 18.176], [2.184, 9.744, 23.631], [2.186, 0.614, 22.158], [0.437, 6.977, 21.868], [9.187, 0.615, 22.156], [5.686, 2.054, 23.682], [5.686, 4.495, 23.633], [7.453, 5.578, 18.078], [9.16, 5.603, 20.041], [7.436, 3.199, 23.257], [3.937, 1.727, 21.868], [1.717, 7.563, 16.428], [3.936, 6.976, 21.871], [7.434, 4.45, 21.674], [2.184, 4.494, 23.634], [7.421, 4.197, 19.581], [9.187, 5.864, 22.158], [7.42, 9.46, 19.566], [10.187, 7.889, 15.257], [7.429, 0.28, 17.97], [2.305, 1.52, 18.157], [3.92, 4.205, 19.545], [9.186, 4.493, 23.63], [2.033, 8.309, 19.468], [9.113, 1.652, 18.364], [5.687, 9.745, 23.63], [0.414, 4.3, 19.487], [9.083, 6.881, 18.438], [3.937, 3.199, 23.258], [5.744, 1.783, 16.226], [6.855, 6.147, 15.361], [1.842, 2.877, 15.368], [5.13, 7.87, 15.285], [8.047, 6.88, 15.25], [0.446, 7.97, 16.409], [8.906, 7.837, 14.837], [0.402, 5.827, 18.133], [3.96, 0.318, 18.107], [9.205, 1.719, 16.22], [0.022, 3.081, 17.589], [7.404, 2.799, 18.125], [2.215, 1.846, 16.212], [7.167, 0.277, 15.582], [4.046, 2.877, 17.965], [4.709, 3.867, 15.773], [4.126, 7.366, 14.458], [10.224, 2.638, 16.27], [10.318, 8.4, 17.579], [2.749, 3.678, 14.787]]}, "structure_after_r2SCAN": {"cell_angstrom": [10.5, 10.5, 29.0], "elements": "O O O O O Si O Si O O O O Si O Si O Si O Si O O O O Si O Si Si Si O Si O O O Si O Si Si O Si Si O O Si O O Si O Si O O O O O O O Si Si O O O O Si O O O O O O Si O O Si O O O O Hf O Hf Hf Hf Hf O O O O O O O Hf O O O O O O Hf O Hf Hf O O O O O O Hf O O O O Hf O Hf O O O Hf O Hf O O O O Hf O O O O O Hf Hf Hf O O Hf Hf O O Hf O Hf Hf Hf O B B B O B B O O O O O O La O La O B O O", "tags": "11101000101010011001111111101001000111111101001000110011101000000100001011211122222121222121112122121111212211212121222222112212221211111211211211111111111111111111", "positions_angstrom": [[3.914, 2.034, 10.177], [2.333, 7.796, 10.018], [6.124, 5.409, 11.467], [7.817, 4.798, 8.083], [0.131, 4.095, 12.16], [1.522, 1.25, 6.332], [5.402, 3.393, 7.826], [4.64, 0.647, 6.463], [6.563, 10.376, 12.904], [2.52, 8.545, 5.512], [4.099, 4.797, 9.854], [1.077, 5.396, 6.813], [4.36, 0.62, 9.501], [9.558, 6.74, 8.044], [8.636, 4.002, 6.927], [9.605, 0.838, 9.404], [3.551, 7.719, 12.913], [3.071, 0.876, 6.218], [10.462, 2.067, 8.686], [4.407, 8.943, 12.304], [2.017, 8.161, 12.659], [7.686, 6.78, 9.916], [4.311, 1.134, 12.634], [9.962, 5.405, 11.509], [10.199, 1.367, 11.862], [1.265, 8.055, 11.23], [5.13, 10.341, 12.12], [1.106, 8.886, 6.229], [8.589, 5.839, 12.264], [4.436, 5.568, 5.831], [0.708, 10.421, 5.769], [0.661, 2.844, 9.919], [4.964, 9.688, 5.83], [10.241, 6.297, 6.625], [1.336, 2.779, 5.726], [7.68, 9.225, 12.59], [4.552, 5.11, 11.384], [8.576, 9.826, 11.412], [3.636, 2.332, 11.768], [9.869, 0.119, 10.858], [3.782, 6.344, 12.067], [9.534, 4.961, 10.01], [2.011, 4.146, 6.359], [0.51, 9.455, 10.872], [1.316, 8.785, 7.856], [4.153, 4.334, 8.311], [2.077, 2.344, 12.085], [5.995, 3.208, 6.302], [0.04, 7.7, 5.847], [4.352, 5.691, 7.452], [0.328, 6.754, 11.367], [8.402, 8.993, 14.014], [7.597, 3.036, 6.196], [9.241, 5.176, 5.957], [3.033, 10.205, 9.416], [0.613, 2.681, 11.532], [7.319, 6.462, 11.471], [9.753, 3.099, 7.668], [6.936, 7.869, 12.154], [5.626, 4.54, 5.437], [3.855, 8.33, 7.751], [4.02, 8.399, 6.121], [4.667, 7.1, 5.385], [5.421, 1.825, 5.698], [1.115, 1.322, 7.877], [5.441, 10.49, 10.532], [2.792, 3.655, 7.712], [5.012, 0.698, 8.047], [2.661, 8.774, 8.773], [3.067, 4.83, 5.317], [4.305, 3.732, 12.203], [8.626, 5.834, 9.013], [5.386, 9.304, 15.264], [5.412, 3.324, 19.853], [1.938, 2.29, 23.649], [5.588, 7.062, 16.094], [3.674, 9.678, 19.514], [5.475, 0.569, 19.956], [7.188, 8.687, 23.222], [1.936, 6.101, 22.127], [0.187, 8.688, 23.225], [0.188, 3.437, 23.224], [7.188, 7.214, 21.834], [8.878, 0.585, 19.954], [0.187, 9.939, 21.64], [2.006, 5.814, 19.948], [0.188, 1.966, 21.834], [5.438, 7.542, 23.648], [0.188, 4.689, 21.642], [5.517, 7.153, 18.334], [8.935, 9.981, 23.595], [3.818, 8.25, 18.016], [6.292, 5.117, 14.928], [8.985, 8.556, 19.822], [8.936, 2.29, 23.648], [9.02, 3.34, 19.778], [3.688, 8.687, 23.225], [7.186, 1.964, 21.834], [5.443, 1.889, 18.33], [5.437, 6.101, 22.126], [0.148, 3.333, 15.142], [1.798, 3.325, 19.421], [3.739, 5.702, 17.868], [5.391, 5.848, 19.945], [1.937, 7.54, 23.65], [7.196, 8.334, 17.991], [5.436, 0.852, 22.124], [8.937, 7.54, 23.65], [1.964, 0.54, 19.982], [5.474, 8.562, 19.828], [3.685, 4.687, 21.643], [0.168, 9.811, 19.489], [7.187, 9.938, 21.638], [2.146, 7.042, 18.165], [3.685, 9.937, 21.641], [0.221, 0.804, 18.12], [1.935, 9.982, 23.598], [1.936, 0.852, 22.125], [0.188, 7.215, 21.835], [8.937, 0.852, 22.123], [5.437, 2.291, 23.649], [5.436, 4.733, 23.6], [7.223, 5.826, 18.062], [8.916, 5.846, 20.007], [7.187, 3.436, 23.225], [3.687, 1.965, 21.835], [1.545, 7.832, 16.435], [3.687, 7.213, 21.838], [7.185, 4.688, 21.641], [1.934, 4.732, 23.601], [7.177, 4.438, 19.553], [8.938, 6.101, 22.125], [7.182, 9.701, 19.536], [9.984, 7.894, 15.3], [7.186, 0.524, 17.927], [2.068, 1.784, 18.108], [3.683, 4.447, 19.528], [8.937, 4.73, 23.598], [1.793, 8.567, 19.455], [8.858, 1.902, 18.326], [5.438, 9.982, 23.598], [0.156, 4.552, 19.457], [8.851, 7.136, 18.415], [3.687, 3.436, 23.226], [5.481, 2.01, 16.196], [6.604, 6.301, 15.374], [1.533, 3.26, 15.283], [4.957, 8.066, 15.266], [7.819, 6.972, 15.217], [0.251, 8.16, 16.413], [8.715, 7.908, 14.856], [0.169, 6.087, 18.109], [3.701, 0.558, 18.057], [8.926, 1.966, 16.165], [-0.282, 3.364, 17.522], [7.154, 3.045, 18.101], [2.013, 2.315, 16.185], [6.92, 0.533, 15.541], [3.815, 3.108, 17.973], [4.33, 4.066, 15.772], [3.989, 7.488, 14.441], [9.926, 2.908, 16.215], [10.104, 8.655, 17.546], [2.394, 4.074, 14.647]]}, "run_times": ["melt and quench of 2 cells with the learned potential PET-MAD, 64 runs (164 atoms): 2,804 to 8,060 s each on 4 vCPUs (AMD EPYC, Intel Xeon).", "r²SCAN relaxation, 128 runs (164 atoms): 140 to 1,223 s each on 16 vCPUs (AMD EPYC, Intel Xeon).", "HSE06 single point, 4 runs (164 atoms): 433 to 554 s each on 16 vCPUs (AMD EPYC)."]}